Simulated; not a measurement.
{"formula": "SnO", "space_group": "Pmn2_1", "property": "point defect", "of": {"defect": "Mg on Sn's site"}, "method": {"name": "r²SCAN+rVV10 supercell at one k-point, searched from several starting structures in PBEsol, relaxed in VASP, given its energies by single points in our DFT code, corrected for its size, and set against HSE06's band edges", "program": "VASP 6.6.1 for the supercells' structures, with our DFT code for their energies, our DFT code for the band edges and the permittivity, and pydefect 0.10.1 for the correction", "known_error": "This sort of defect wasn't checked systematically, but donors' levels deeper than 0.1 eV were 0.4 eV from measured ones on average, and anion vacancies' 0.6 eV; formation energies were 0.5 eV off for Schottky and Frenkel pairs, nearly all in halides, and a like calculation of neutral oxygen vacancies was 0.8 eV off. All those tests but the oxygen vacancies' had VASP's energies for the supercells, and not our DFT code's. The cells weren't relaxed again in our DFT code, which would usually change the energies only slightly."}, "notes": ["Charges from +2 to −2 were calculated, in a supercell of 48 atoms whose images lie 9.9 Å apart. There, at one mean-value k-point, away from Γ, VASP relaxed 15 defect structures with PBEsol, and then, with r²SCAN+rVV10, the best at each charge that the defect held. A relaxation stops, often at its first step in the second functional, once it is predicted to gain under 4 meV more in the first or 8 meV in the second, and that gain is counted. One that runs out of steps may have up to 50 meV left. The size correction (after Kumagai and Oba) uses a static permittivity of 9.5 to 13.9 by axis.", "An electron that might trap itself beside it wasn't sought. Only the nearest neighbours are listed, so longer bonds may be left out.", "The remaining notes are on the crystal's structure and ground state.", "A real form can lie above another if it is made at high pressure or temperature. DFT can also misrank two forms, as r²SCAN puts rutile above anatase, and hcp Co above bcc.", "The gap in r²SCAN+rVV10 is typically 20 to 30% too narrow, by our tests."], "caution": "Some of these results are doubtful; see the notes after them.", "values": {"host_band_gap_eV": 2.08, "stable_charges": [0], "transition_levels": [], "formation_energy_with_fermi_level_at_valence_band_top_eV": {"0": 1.39}, "formation_energy_with_fermi_level_in_mid_gap_eV": 1.39, "growth_for_these_energies": {"favours_the_defect": "most", "chemical_potentials_from_elements_at_0_K_eV": {"Mg": -3.13, "Sn": 0.0}, "in_equilibrium_with": ["the phases into which the crystal would decompose, in its place", "elemental Sn", "solid SnO₂ from the Materials Project", "solid Mg₂SnO₄ from Alexandria"]}}, "structure": {"cell": {"a": 3.303, "b": 5.757, "c": 4.001}, "sites": [["Sn", "2a", 0, 0.2295, 0], ["O", "2a", 0, 0.8936, 0.2156]], "relaxed_in": "r²SCAN+rVV10", "starting_structure": "a calculated one from the Materials Project"}, "ground_state": {"method": "r²SCAN+rVV10", "program": "our DFT code", "energy_above_hull_meV_per_atom": 130, "magnetic_order": "none"}, "notes_on_the_results": {"notes": ["Aligned by the mean electrostatic potential, HSE06's valence-band top lies 0.27 eV below r²SCAN+rVV10's, and its conduction-band bottom 0.16 eV above r²SCAN+rVV10's, whose gap is 1.65 eV with the supercell's settings. These values leave out spin–orbit coupling, which narrows the ground state's gap by 0.08 eV. Unless it is said below, a deep level stays put while those edges move, so its depth changes by that edge's shift.", "The formation energies and levels are from single points in our DFT code with r²SCAN+rVV10, at the same k-point, on the structures that VASP relaxed: the perfect cell's and the defect's at charges of +2 and 0. The elements' energies are our DFT code's too, as the chemical potentials are. The structures, the spins and the orbitals that decide which states count are VASP's. So are r²SCAN's own gap and band edges above.", "The defect is neutral at every Fermi level, with no level in the gap.", "At a charge of 0, it has 3 O at 1.91 Å, where Sn had 3 O at 2.12 Å, and lies 0.8 Å off the site.", "These energies put the crystal 130 meV per atom above its competing phases of other formulas, so it is taken as level with them, which narrows the chemical potentials' range or fixes them.", "With the Fermi level at the valence-band top, the formation energy is 4.04 eV at a charge of +2. By these runs that charge is never stable, and in a larger cell the defect may not keep it.", "O₂ is taken as no richer than at 1000 K and 1 bar, and all else is at 0 K. No growth is in equilibrium with so unstable a crystal. Its own atoms' chemical potentials are on average 0.13 eV higher than those that are used, and one element's may be many times that, which would shift the formation energies, but not the levels.", "The remaining notes are on the crystal's structure and ground state.", "Another structure of this formula, a measured one (COD 1100021) in space group P4/nmm, lies 91 meV per atom below the crystal."]}, "run_times": {"this_property": ["Our DFT code, r²SCAN single point, 2 runs (4 atoms): 3 s (120 k-points) and 7 s (490 k-points) on 4 vCPUs (Intel Xeon 6975P-C).", "Our DFT code, r²SCAN single point with band energies, 3 runs (4 atoms, 120 k-points): from 3 s (bands at 20 k-points) to 8 s (bands at 151 k-points) on 4 vCPUs, summing to 15 s.", "Our DFT code, HSE06 single point with band energies (4 atoms, 120 k-points, bands at 5 k-points): 32 s on 16 vCPUs (AMD EPYC).", "Our DFT code, r²SCAN single point with band energies (4 atoms, 315 k-points, bands at 4 k-points): 5 s on 4 vCPUs (AMD EPYC).", "Our DFT code, r²SCAN DFPT Γ-point phonons, permittivity and Born charges with their ground state (4 atoms, 180 k-points, further k-points of its own for the field's response): 30 s on 4 vCPUs (Intel Xeon 6975P-C).", "pydefect, finite-size charge corrections, 13 runs: 2 to 4 s each on 4 vCPUs (Intel Xeon), summing to 38 s.", "Our DFT code, r²SCAN+rVV10 single point, 3 runs (48 atoms, 1 k-point): from 29 s to 36 s on 4 vCPUs (Intel Xeon), summing to 94 s.", "Our DFT code, r²SCAN+rVV10 single point with band energies (4 atoms, 315 k-points, bands at 4 k-points): 9 s on 4 vCPUs (Intel Xeon).", "Its runs, timed or not, include those on the perfect crystal, and any on an element, but not those behind its hull of competing phases."]}}